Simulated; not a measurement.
{"material": "amorphous Y₀.₆Al₀.₄O₁.₅ on monolayer MoS₂", "family": "amorphous insulators on monolayer channels", "design": {"channel": "MoS2", "host": "Y", "guest": "Al", "share": 0.4, "nitrogen": 0}, "what": "one cell of amorphous Y₀.₆Al₀.₄O₁.₅", "formula": "Al17Y25O63", "method": "Quenched from the melt with the learned potential PET-MAD, which also gave the vibrations, and relaxed with its cell in r²SCAN (our DFT code). The gap with vibrations is from one snapshot, so its difference from the gap at rest is noisy. A gap is at Γ. It passes over one filled level for every 20 anions, and up to as many empty ones that are spread over fewer than ten atoms. The optical permittivity is from r²SCAN in VASP.", "check_against_measurements": {"summary": "This method failed its check, against 20 barriers for holes by photoemission on MoS₂ and WS₂ of one or more layers. A change of insulator was 1.31 eV off (root mean square), where 0.5 was allowed and predicting no change gives 1.28. The values were 1.0 eV off, and the worst, one each of TiO₂ and ZnO, 2.5 eV. Three changes of channel on silica were 0.95 eV off, against 0.57. Six conduction edges by internal photoemission were from 0.4 eV too low to 1.4 eV too high. These figures are from before hydrogen was tethered to the anions in the melt. The channel's gap, which the barrier for electrons subtracts, is unchecked, as are the density, the permittivity and the bonds.", "properties": {}}, "caveats": ["By our own rule, a cell is partly crystallised if its cations' strongest Bragg peak is over half a perfect crystal's. Glassy ones have 0.15 to 0.4 of it, and some lie between.", "The hybrid's gaps of these glasses can miss those of real films by about 2 eV either way. Silica's is 9.9 eV against a measured 8.9 (Afanas'ev and Stesmans, 2000)."], "quench_ps": 13.8, "partly_crystallised": false, "density_g_cm3": 4.363, "optical_permittivity_zz": 3.418, "gap_ev": {"r2scan": 4.42, "hse06": 5.411, "dielectric_dependent_pbe0": 6.541, "dielectric_dependent_pbe0_with_vibrations": 6.317}, "cations": {"Al": {"anions_around": 4.294, "median_bond_angstrom": 1.785}, "Y": {"anions_around": 6.64, "median_bond_angstrom": 2.325}}, "largest_force_left_ev_angstrom": 0.025, "structure_from_learned_potential": {"lattice_angstrom": [[11.232, 0.0, 0.0], [0.0, 11.232, 0.0], [0.0, 0.0, 11.232]], "sites_fractional": [["Al", 0.238, 0.345, 0.0638], ["O", 0.5369, 0.6683, 0.3804], ["O", 0.0002, 0.7673, 0.4002], ["Al", 0.3686, 0.9613, 0.5613], ["Y", 0.6804, 0.009, 0.1469], ["O", 0.5847, 0.6435, 0.7202], ["O", 0.1661, 0.1028, 0.3568], ["Y", 0.6655, 0.6364, 0.2238], ["O", 0.9083, 0.3475, 0.1515], ["O", 0.5905, 0.3674, 0.9414], ["O", 0.3853, 0.1054, 0.514], ["O", 0.3136, 0.9016, 0.6928], ["O", 0.8989, 0.0772, 0.408], ["O", 0.2716, 0.6242, 0.3461], ["Y", 0.4817, 0.4277, 0.0877], ["Al", 0.3115, 0.6037, 0.1978], ["Y", 0.4846, 0.2085, 0.877], ["O", 0.4836, 0.2902, 0.3603], ["Al", 0.9282, 0.6251, 0.41], ["Y", 0.0227, 0.7452, 0.1797], ["O", 0.1482, 0.2844, 0.9477], ["Al", 0.63, 0.3013, 0.3024], ["Y", 0.1493, 0.9142, 0.789], ["Y", 0.9544, 0.418, 0.5796], ["O", 0.0845, 0.2842, 0.6606], ["O", 0.1634, 0.2959, 0.1965], ["O", 0.8648, 0.2137, 0.8532], ["Y", 0.3321, 0.2029, 0.2799], ["O", 0.3747, 0.2596, 0.069], ["O", 0.2764, 0.6027, 0.6214], ["O", 0.6303, 0.6498, 0.9924], ["O", 0.6603, 0.9579, 0.3331], ["Al", 0.7819, 0.1464, 0.4885], ["Al", 0.7731, 0.2606, 0.7338], ["O", 0.7841, 0.6769, 0.3618], ["Y", 0.6888, 0.5176, 0.8354], ["O", 0.0085, 0.3083, 0.4152], ["O", 0.577, 0.8223, 0.1635], ["O", 0.6173, 0.4481, 0.2376], ["Y", 0.9942, 0.1878, 0.2317], ["Al", 0.2309, 0.9662, 0.3239], ["O", 0.5545, 0.4549, 0.5393], ["Al", 0.6944, 0.9697, 0.8672], ["Y", 0.885, 0.7671, 0.6845], ["Y", 0.6543, 0.626, 0.5359], ["Y", 0.7616, 0.2695, 0.0335], ["O", 0.8366, 0.9719, 0.7962], ["Al", 0.921, 0.5011, 0.1046], ["O", 0.2725, 0.0359, 0.9204], ["O", 0.3623, 0.9995, 0.239], ["Y", 0.4283, 0.487, 0.4037], ["Y", 0.1775, 0.72, 0.483], ["Al", 0.5128, 0.7402, 0.0485], ["Y", 0.4954, 0.8623, 0.3443], ["O", 0.327, 0.4469, 0.2222], ["O", 0.8549, 0.6012, 0.563], ["O", 0.0584, 0.5502, 0.4788], ["O", 0.6595, 0.0756, 0.5542], ["O", 0.5956, 0.9148, 0.7605], ["O", 0.8477, 0.1118, 0.1122], ["O", 0.0808, 0.7548, 0.6722], ["O", 0.0311, 0.0043, 0.6508], ["O", 0.8436, 0.6499, 0.1011], ["O", 0.6245, 0.2326, 0.7352], ["O", 0.984, 0.5602, 0.2574], ["O", 0.7473, 0.8766, 0.9867], ["O", 0.502, 0.8733, 0.5482], ["O", 0.0805, 0.8449, 0.9822], ["Y", 0.9398, 0.9747, 0.0122], ["O", 0.7501, 0.835, 0.5639], ["O", 0.419, 0.8141, 0.9558], ["Y", 0.4455, 0.7723, 0.7645], ["Y", 0.2569, 0.899, 0.0643], ["O", 0.8168, 0.4096, 0.724], ["O", 0.216, 0.6828, 0.1059], ["Y", 0.2504, 0.3888, 0.6547], ["O", 0.2952, 0.4768, 0.9938], ["O", 0.0447, 0.0704, 0.8648], ["O", 0.7184, 0.2726, 0.427], ["O", 0.6334, 0.0866, 0.9527], ["O", 0.2315, 0.6836, 0.8541], ["O", 0.8206, 0.679, 0.8387], ["O", 0.0536, 0.526, 0.0114], ["Al", 0.1635, 0.6329, 0.7258], ["Y", 0.5206, 0.2433, 0.5641], ["O", 0.864, 0.1846, 0.6249], ["O", 0.2881, 0.8855, 0.446], ["Y", 0.9933, 0.3862, 0.8705], ["O", 0.6356, 0.2095, 0.1769], ["Al", 0.1929, 0.5953, 0.9775], ["O", 0.8867, 0.8859, 0.1894], ["Al", 0.154, 0.1297, 0.9596], ["Al", 0.7738, 0.7212, 0.9796], ["Y", 0.0647, 0.1473, 0.5191], ["Al", 0.6353, 0.9332, 0.6071], ["O", 0.8309, 0.4504, 0.9686], ["O", 0.1612, 0.8653, 0.236], ["O", 0.1009, 0.0744, 0.0963], ["O", 0.4543, 0.6259, 0.1402], ["Al", 0.9348, 0.0891, 0.7516], ["O", 0.3904, 0.2804, 0.7235], ["O", 0.0834, 0.5013, 0.7416], ["Y", 0.8378, 0.8874, 0.3777], ["Y", 0.1353, 0.4379, 0.3355], ["O", 0.275, 0.3709, 0.4643]]}, "structure_after_r2scan": {"lattice_angstrom": [[10.915, 0.062, 0.274], [0.062, 11.254, 0.378], [0.274, 0.378, 11.45]], "sites_fractional": [["Al", 0.2318, 0.35, 0.0573], ["O", 0.5172, 0.6627, 0.3878], ["O", 0.9903, 0.7564, 0.3941], ["Al", 0.3582, 0.9491, 0.568], ["Y", 0.6888, 0.983, 0.1386], ["O", 0.5813, 0.6418, 0.719], ["O", 0.1797, 0.1079, 0.3425], ["Y", 0.6623, 0.6379, 0.2293], ["O", 0.8981, 0.3462, 0.1594], ["O", 0.5905, 0.3661, 0.9387], ["O", 0.3504, 0.1015, 0.5455], ["O", 0.3085, 0.8882, 0.7047], ["O", 0.894, 0.0744, 0.3996], ["O", 0.2567, 0.6041, 0.3256], ["Y", 0.4986, 0.4173, 0.0995], ["Al", 0.3057, 0.5807, 0.1775], ["Y", 0.4758, 0.1987, 0.8904], ["O", 0.4813, 0.2718, 0.3813], ["Al", 0.9153, 0.6143, 0.4015], ["Y", 0.0171, 0.7503, 0.178], ["O", 0.1605, 0.3015, 0.934], ["Al", 0.6291, 0.3041, 0.315], ["Y", 0.1261, 0.9059, 0.7754], ["Y", 0.9404, 0.3959, 0.5745], ["O", 0.0707, 0.2774, 0.6838], ["O", 0.1553, 0.3034, 0.1897], ["O", 0.8717, 0.2251, 0.8635], ["Y", 0.3522, 0.2037, 0.2563], ["O", 0.373, 0.2665, 0.064], ["O", 0.2723, 0.5963, 0.603], ["O", 0.6283, 0.6608, 0.9788], ["O", 0.6539, 0.9514, 0.3258], ["Al", 0.7954, 0.154, 0.4927], ["Al", 0.7664, 0.2572, 0.7493], ["O", 0.7697, 0.6795, 0.3645], ["Y", 0.6839, 0.52, 0.8425], ["O", 0.0175, 0.2928, 0.4244], ["O", 0.5716, 0.8143, 0.1632], ["O", 0.6073, 0.4557, 0.2635], ["Y", 0.9917, 0.183, 0.2402], ["Al", 0.2347, 0.9661, 0.3198], ["O", 0.5367, 0.4391, 0.5469], ["Al", 0.7114, 0.9816, 0.86], ["Y", 0.8839, 0.7194, 0.6579], ["Y", 0.6311, 0.6079, 0.537], ["Y", 0.7599, 0.2696, 0.0398], ["O", 0.8635, 0.0072, 0.802], ["Al", 0.9155, 0.4999, 0.1066], ["O", 0.3151, 0.0673, 0.9343], ["O", 0.3739, 0.9972, 0.2358], ["Y", 0.4193, 0.4767, 0.403], ["Y", 0.1734, 0.7065, 0.4604], ["Al", 0.5095, 0.7382, 0.0517], ["Y", 0.4907, 0.8562, 0.3481], ["O", 0.3402, 0.4234, 0.2374], ["O", 0.8343, 0.5749, 0.5499], ["O", 0.0474, 0.5398, 0.4721], ["O", 0.6611, 0.0792, 0.5483], ["O", 0.6124, 0.9193, 0.7623], ["O", 0.8449, 0.1132, 0.1202], ["O", 0.0798, 0.7575, 0.6556], ["O", 0.0629, 0.0348, 0.6394], ["O", 0.8407, 0.6515, 0.0975], ["O", 0.6193, 0.2115, 0.7434], ["O", 0.9725, 0.5554, 0.2557], ["O", 0.7617, 0.8764, 0.9756], ["O", 0.5045, 0.8774, 0.5548], ["O", 0.0832, 0.8558, 0.9785], ["Y", 0.9468, 0.0002, 0.9984], ["O", 0.7614, 0.8377, 0.5653], ["O", 0.4121, 0.8156, 0.9627], ["Y", 0.4577, 0.7824, 0.7791], ["Y", 0.2575, 0.9134, 0.062], ["O", 0.8062, 0.4096, 0.7333], ["O", 0.2093, 0.6878, 0.1027], ["Y", 0.2442, 0.3937, 0.6696], ["O", 0.2941, 0.4951, 0.0288], ["O", 0.0764, 0.0834, 0.8528], ["O", 0.7358, 0.2818, 0.4213], ["O", 0.6395, 0.0812, 0.9601], ["O", 0.2313, 0.6737, 0.8417], ["O", 0.8319, 0.6743, 0.8335], ["O", 0.0507, 0.5255, 0.0078], ["Al", 0.167, 0.6367, 0.7139], ["Y", 0.5092, 0.2337, 0.5802], ["O", 0.8573, 0.2004, 0.6288], ["O", 0.2876, 0.8833, 0.4476], ["Y", 0.9856, 0.3968, 0.8692], ["O", 0.6064, 0.2458, 0.1764], ["Al", 0.1868, 0.6074, 0.9787], ["O", 0.8765, 0.8874, 0.184], ["Al", 0.176, 0.1444, 0.9466], ["Al", 0.7807, 0.7215, 0.9691], ["Y", 0.152, 0.1694, 0.522], ["Al", 0.6422, 0.935, 0.6066], ["O", 0.8229, 0.4558, 0.9777], ["O", 0.1616, 0.8677, 0.2404], ["O", 0.1097, 0.0822, 0.0822], ["O", 0.4588, 0.6152, 0.1418], ["Al", 0.9716, 0.1278, 0.7374], ["O", 0.3807, 0.2767, 0.7343], ["O", 0.0738, 0.5109, 0.7328], ["Y", 0.8357, 0.8933, 0.378], ["Y", 0.1297, 0.4299, 0.3343], ["O", 0.2576, 0.3566, 0.4866]]}, "run_times": ["r²SCAN and HSE06 on the channel in our DFT code, 2 runs (3 to 12 atoms): 8 to 30 s each on 16 vCPUs (AMD EPYC, Intel Xeon).", "melt, quench and vibrations of the glass with PET-MAD, 6 runs (105 atoms): 1,989 to 2,184 s each on 4 vCPUs (AMD EPYC).", "r²SCAN relaxation of the glass in our DFT code, 6 runs (105 atoms): 94 to 702 s each on 16 vCPUs (AMD EPYC, Intel Xeon).", "levels of the glass in our DFT code, once with HSE06 and twice with dielectric-dependent PBE0, 6 runs (105 atoms): 182 to 399 s each on 16 vCPUs (AMD EPYC, Intel Xeon).", "melt and quench of the film with PET-MAD, 16 runs (132 atoms): 897 to 2,936 s each on 4 vCPUs (AMD EPYC, Intel Xeon).", "relaxation of the sheet on the film with PET-MAD and D3, 16 runs (168 atoms): 402 to 1,343 s each on 4 vCPUs (AMD EPYC).", "r²SCAN+rVV10 relaxation of the stack in our DFT code, 16 runs (168 atoms): 68 to 180 s each on 16 vCPUs (AMD EPYC, Intel Xeon)."]}